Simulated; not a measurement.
{"series": "SiH3Cl* → SiH3* + Cl* on tetragonal MoSi₂(112)", "what_changes": "the layer that covers the face", "about": "These values are gathered from the members' own records, and the series may have further members that aren't given here. A pair of members is compared in the methods that have both. The methods disagree on it if two put it in opposite orders, each by more than any stated margin, and it's otherwise too close to tell if one is within that margin. Signs are counted likewise. A percentage is null where the mean size is within the margin. Agreement between methods doesn't show that they're right.", "quantities": [{"quantity": "the top above the free molecule, in eV", "methods_and_checks": ["Plane-wave PAW DFT. rev-vdW-DF2 made the structures and vibrations, from starts that learned potentials proposed, and r²SCAN+rVV10, optB88-vdW and RPBE are single points on those structures. optB88-vdW is close kin to rev-vdW-DF2, so their agreement shows little. RPBE has no dispersion, so it binds large fragments too weakly, to the slab and to each other. A star marks what is adsorbed. Energies are electronic, with no zero-point energy unless they say so. PET-MAD ran with D3 dispersion. A covered cell keeps its whole layer, and no barrier to getting through that is counted. Against 15 barriers of small molecules on Ru, Rh, Ir and NiAl, derived from measurements (three are those of functionals that match molecular beams, one of them RPBE), the mean absolute error was 0.41 eV (46% of the mean size) in rev-vdW-DF2, 0.50 (55%) in r²SCAN+rVV10, 0.35 (39%) in optB88-vdW and 0.16 (18%) in RPBE. On average rev-vdW-DF2 put the 7 from the gas 0.56 eV (77%) too low, the 5 splittings on the surface 0.29 eV (31%) too low and the 3 recombinations 0.28 eV (22%) too high. In rev-vdW-DF2, 29 differences between them of over 0.2 eV (0.87 on average) were 58% off, and 86% had the right sign. So rev-vdW-DF2 missed our pass mark (0.2 eV and 25%, with differences under 50% off and 85% right in sign). RPBE met it. Trends between faces are barely tested. No measured case had a halogen, a precursor or a large ligand, or was on Mo or a silicide. That check is of clean faces. Among spectators only two values were checked, water's binding among O on Ru and CO's barrier to burning among O on Rh (with 0.44 of a layer, against the measured 0.5), and the mean absolute error was 0.18 eV (20% of the mean size) in rev-vdW-DF2, 0.33 (37%) in r²SCAN+rVV10, 0.18 (21%) in optB88-vdW and 0.27 (30%) in RPBE. These are too few for a pass."], "members": [{"member": "none", "rev-vdW-DF2": 0.0, "r²SCAN+rVV10": 0.06, "optB88-vdW": 0.01, "RPBE": 0.66}, {"member": "C6H6*, 3 in the cell, or 1.8 a nm² (C6H6 is benzene, C6H6)", "note": "Its own record lists doubts.", "rev-vdW-DF2": 0.19, "r²SCAN+rVV10": 0.34, "optB88-vdW": 0.17, "RPBE": 0.99}, {"member": "(Cp)*, 6 in the cell, or 3.6 a nm² (Cp is cyclopentadienyl, C5H5)", "note": "Its own record lists doubts. ", "rev-vdW-DF2": 0.94, "r²SCAN+rVV10": 0.99, "optB88-vdW": 0.9, "RPBE": 2.1}, {"member": "I*, 7 in the cell, or 5.6 a nm²", "note": "Its own record lists doubts. ", "rev-vdW-DF2": 1.24, "r²SCAN+rVV10": 1.35, "optB88-vdW": 1.24, "RPBE": 2.7}, {"member": "Br*, 8 in the cell, or 6.5 a nm²", "note": "Its own record lists doubts. ", "r²SCAN+rVV10": 1.83, "RPBE": 3.05}, {"member": "Cl*, 10 in the cell, or 8.1 a nm²", "note": "Its own record lists doubts. ", "rev-vdW-DF2": 2.07, "r²SCAN+rVV10": 2.27, "optB88-vdW": 2.06, "RPBE": 3.49}, {"member": "CO*, 12 in the cell, or 9.7 a nm²", "note": "On the lowest proposed path DFT couldn't converge this step's saddle, so the barrier is only an estimate, which may be too high or too low. Its own record lists doubts. ", "r²SCAN+rVV10": 1.66, "optB88-vdW": 1.64, "RPBE": 3.24}, {"member": "O*, 15 in the cell, or 12.1 a nm²", "note": "Its own record lists doubts. ", "rev-vdW-DF2": 0.69, "r²SCAN+rVV10": 0.76, "optB88-vdW": 0.59, "RPBE": 1.53}, {"member": "F*, 21 in the cell, or 16.9 a nm²", "note": "Its own record lists doubts. ", "rev-vdW-DF2": 2.58, "r²SCAN+rVV10": 2.44, "optB88-vdW": 2.43, "RPBE": 3.93}, {"member": "Si*, 21 in the cell, or 16.9 a nm²", "note": "Its own record lists doubts. ", "rev-vdW-DF2": 0.27, "r²SCAN+rVV10": 0.26, "optB88-vdW": 0.24, "RPBE": 0.96}]}]}